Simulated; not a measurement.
{"formula": "Li3Cr2TiO6", "space_group": "P-1", "property": "effective masses", "method": {"name": "r²SCAN+U without spin–orbit coupling or phonons, as the bare bands' conductivity masses, averaged over each edge's carriers at 300 K", "program": "The DFT code and BoltzTraP2 26.3.1"}, "notes": ["A carrier's mass is the harmonic mean over directions.", "The distance to the next band is the least at one k-point, among the states within 0.1 eV of the edge.", "The moments are held in their order, which a real crystal may have lost at 300 K. Another order, even of nearly the same energy, can halve or double a heavy mass.", "Values are capped at 50 mₑ. A heavier mass is only rough, and the interpolation's noise can make it far too light.", "These masses can depend strongly on the U, and with the same U two codes differed by a quarter in one of our tests. Real carriers in such a crystal may hop as small polarons, which are left out.", "The remaining notes are on the crystal's structure and ground state.", "The crystal's structure is within 0.1 Å of space group C2/m.", "In our tests on oxides, the gap in r²SCAN with a U missed measured ones by 0.5 eV on average, and was about as often too wide as too narrow.", "r²SCAN+U can choose the wrong magnetic order, or give one to a crystal that really has none.", "With a U, an order of the d orbitals can distort a crystal far more than it really does."], "caution": "Some of these results are doubtful; see the notes after them.", "values": {"electron_mass_mₑ": 2.2, "electron_masses_by_direction_mₑ": {"along a": 0.99, "along b": 2.7, "normal to the ab plane": "over 50"}, "electron_density_of_states_mass_mₑ": 4.6, "effective_density_of_conduction_states_at_300_K_per_cm3": 2.5e+20, "distance_to_the_next_conduction_band_of_its_spin_eV": 0.21, "hole_mass_mₑ": 5.6, "hole_masses_by_direction_mₑ": {"at 6° from [1−1−1]": 2.3, "at 26° from the normal to the bc plane": 12, "at 10° from [01−1]": "over 50"}, "hole_density_of_states_mass_mₑ": 10, "effective_density_of_valence_states_at_300_K_per_cm3": 8.5e+20, "distance_to_the_next_valence_band_of_its_spin_eV": 1.71}, "structure": {"cell": {"a": 2.929, "b": 5.874, "c": 6.603, "alpha": 103.36, "beta": 102.76, "gamma": 90.59}, "sites": [["Li", "1a", 0, 0, 0], ["Li", "2i", 0.3317, 0.6654, 0.6569], ["Cr", "2i", 0.3279, 0.1665, 0.6649], ["Ti", "1c", 0, 0.5, 0], ["O", "2i", 0.1636, 0.599, 0.3316], ["O", "2i", 0.1796, 0.0692, 0.3462], ["O", "2i", 0.4891, 0.743, 0.0119]], "relaxed_in": "r²SCAN+U (U = 1 eV on Cr and 1.4 eV on Ti)", "starting_structure": "a calculated one from the Materials Project"}, "ground_state": {"method": "r²SCAN+U", "program": "dft", "energy_above_hull_meV_per_atom": 27, "magnetic_order": "antiferromagnetic"}, "notes_on_the_results": {"notes": ["Electrons: 0.99 mₑ along a, 2.67 along b and 1900 normal to the ab plane, with a harmonic mean of 2.16. Their density-of-states mass, with all bands and valleys, is 4.60 mₑ. At the edge's own wavevector, the next band of its spin lies 0.33 eV higher. Among the states within 0.1 eV of the edge, that vertical distance falls to about 0.21 eV.", "Holes: 2.31 mₑ at 6° from [1−1−1], 11.8 at 26° from the normal to the bc plane and 62 at 10° from [01−1], with a harmonic mean of 5.63. Their density-of-states mass, with all bands and valleys, is 10.5 mₑ. At the edge's own wavevector, the next band of its spin lies 1.83 eV lower. Among the states within 0.1 eV of the edge, that vertical distance falls to about 1.71 eV.", "The gap of these bands, 1.27 eV, is well under HSE06's, 2.13, but HSE06 can overstate the gaps of such compounds, so either may be the nearer.", "The magnetic cell is twice as large as the crystal's primitive cell. That folds the bands, so the next band can be the same one, brought from another wavevector.", "The remaining notes are on the crystal's structure and ground state.", "The crystal's relaxation began in space group C2/m with 12 atoms in the primitive cell, and didn't keep that symmetry.", "The lowest calculated mixture of competing phases rests on the fitted energy of Cr, with which that metal's compounds are usually off by 0.1 eV for each of its atoms, and seldom by over 0.3. Alloys and other metal-rich compounds of Cr are left out in r²SCAN+U, and one of them might lower the mixture."], "on_the_method": {"known_error": "We have no test on magnets or on bands as narrow as its holes', whose masses depend strongly on the functional and the U, and whose real carriers often hop as small polarons."}}, "run_times": {"this_property": ["r²SCAN+U single point with band energies, 6 runs (24 atoms, 240 k-points, spin-polarised): from 36 s (bands at 320 k-points) to 79 s (bands at 300 k-points) on 16 vCPUs, summing to 5.6 min.", "BoltzTraP2, band interpolation and Boltzmann transport (24 atoms, 6 bands, 671 irreducible k-points): 11 s on 4 vCPUs (AMD EPYC).", "Together these used 90 vCPU-minutes."]}}